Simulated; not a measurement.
{"formula": "Cu3VSe4", "space_group": "P-43m", "property": "point defect", "of": {"defect": "Tb on Cu's site"}, "method": {"name": "r²SCAN supercell at one k-point, searched from several starting structures in PBEsol, corrected for its size, and set against HSE06's band edges, with the 4f electrons of Tb held in the core, as many as Tb³⁺ has", "program": "VASP 6.6.1, with our DFT code for the band edges and the permittivity, and pydefect 0.10.1 for the correction", "known_error": "This sort of defect wasn't checked systematically, but donors' levels deeper than 0.1 eV were 0.4 eV from measured ones on average, and anion vacancies' 0.6 eV; any level at which the 4f shell of Tb gains or loses an electron is missing, and so is any charge that needs one; formation energies were 0.5 eV off for Schottky and Frenkel pairs, nearly all in halides, and a like calculation of neutral oxygen vacancies was 0.8 eV off."}, "notes": ["The 4f electrons of Tb are held in the core, so any band edge, level or trapping that they would bring is left out.", "The remaining notes are on the crystal's structure and ground state.", "r²SCAN puts Cu's and Ag's filled d levels too high, so such a compound's gap is typically 0.6 to 1.1 eV too narrow, and can close."], "caution": "Some of these results are doubtful; see the notes after them.", "structure": {"cell": {"a": 5.582}, "sites": [["Cu", "3c", 0, 0.5, 0.5], ["V", "1b", 0.5, 0.5, 0.5], ["Se", "4e", 0.2573, 0.2573, 0.2573]], "relaxed_in": "r²SCAN", "starting_structure": "a calculated one from the Materials Project"}, "values": {"host_band_gap_eV": 1.73, "stable_charges": [2, 1, 0, -1], "transition_levels": [{"charges": "+2/+1", "above_valence_band_eV": 0.38, "below_conduction_band_eV": 1.35}, {"charges": "+1/0", "above_valence_band_eV": 0.89, "below_conduction_band_eV": 0.84}, {"charges": "0/-1", "above_valence_band_eV": 1.4, "below_conduction_band_eV": 0.33}], "formation_energy_with_fermi_level_at_valence_band_top_eV": {"+2": 1.33, "+1": 1.71, "0": 2.61, "-1": 4.01}, "formation_energy_with_fermi_level_in_mid_gap_eV": 2.58, "growth_for_these_energies": {"favours_the_defect": "most", "chemical_potentials_from_elements_at_0_K_eV": {"Tb": -4.29, "Cu": 0.0}, "in_equilibrium_with": ["elemental Cu", "solid Tb₂Se₃ (structure by analogy)", "solid V₃Se₄ from the Materials Project"]}, "unpaired_electrons_outside_4f_shells": {"+2": 0, "+1": 1, "0": 2, "-1": 3}, "capture_of_a_carrier": {"charge_before": 0, "captures": "hole", "zero_phonon_line_eV": 0.89, "relaxation_energy_eV": 0.52, "mean_phonon_energy_meV": 9, "huang_rhys_factor": 58.2, "classical_barrier_to_nonradiative_capture_eV": 0.07, "emission_peak_if_radiative_eV": null, "emission_width_at_300_K_eV": null}}, "ground_state": {"method": "r²SCAN", "program": "our DFT code", "energy_above_hull_meV_per_atom": 0, "magnetic_order": "none"}, "notes_on_the_results": {"notes": ["Charges from +2 to −2 were calculated, in a supercell of 48 atoms whose images lie 9.7 Å apart. There, at one mean-value k-point, away from Γ, VASP relaxed 19 defect structures with PBEsol, and then, with r²SCAN, the best at each charge that the defect held. A relaxation stops, often at its first step in the second functional, once it is predicted to gain under 4 meV more in the first or 8 meV in the second, and that gain is counted. One that runs out of steps may have up to 50 meV left. The size correction (after Kumagai and Oba) uses a static permittivity of 8.1.", "Aligned by the mean electrostatic potential, HSE06's valence-band top lies 0.46 eV below r²SCAN's, and its conduction-band bottom 0.27 eV above r²SCAN's, whose gap is 0.99 eV with the supercell's settings. Unless it is said below, a deep level stays put while those edges move, so its depth changes by that edge's shift.", "At a charge of +2, it has 5 Se at 2.68 to 2.99 Å, 2 Cu at 3.05 Å and 1 V at 3.10 Å, where Cu had 4 Se at 2.39 Å and 2 V at 2.79 Å (of which 1 V is now 3.90 Å away and 1 Se is now 3.80 Å away), and lies 1.9 Å off the site, and one Se atom has moved 0.8 Å away from the defect's site. At a charge of +1, with one unpaired electron and 72% of the atoms' spin on one V, it has 5 Se at 2.70 to 3.07 Å, 1 V at 3.00 Å and 2 Cu at 3.07 Å, where Cu had 4 Se at 2.39 Å and 2 V at 2.79 Å (of which 1 V is now 3.85 Å away and 1 Se is now 3.69 Å away), and lies 1.8 Å off the site, and one Se atom has moved 0.8 Å away from the defect's site. At a charge of 0, with two unpaired electrons and 76% of the atoms' spin on two V, it has 4 Se at 2.68 to 2.74 Å and 2 V at 3.07 to 3.14 Å, where Cu had 4 Se at 2.39 Å and 2 V at 2.79 Å, and lies 0.5 Å off the site. At a charge of −1, with three unpaired electrons and 75% of the atoms' spin on two V, it has 4 Se at 2.70 to 2.82 Å and 2 V at 3.01 to 3.24 Å, where Cu had 4 Se at 2.39 Å and 2 V at 2.79 Å, and lies 0.8 Å off the site, and one Se atom has moved 0.8 Å away from the defect's site.", "At a charge of 0 the defect can capture a hole from the valence-band top, which frees 0.89 eV. The atoms then move, by 17.0 amu^½ Å in mass-weighted distance, and give 0.52 eV to phonons, so the emission peaks at 0.37 eV. Of that relaxation, 0.03 eV is the correction for the cell's size, mostly for the ions' polarisation beyond it. The motion and its forces are only those within the cell. By the forces that set off that motion, the phonons' mean energy is 9 meV, and so the Huang–Rhys factor is 58. That makes the band 0.16 eV wide at half its height in the cold, and 0.39 eV at 300 K. The two states' parabolas cross 0.07 eV up, which is the classical barrier to capture without light. Any error in HSE06's gap passes into these energies. Stiff modes rule the phonons' mean energy, so the Huang–Rhys factor is a lower bound. This isn't the light of a transition within Tb's own d or f shells, which wasn't calculated. By these energies so much of what the capture frees goes to phonons that it would hardly give light, so its peak and width are only for information. In our tests in GaN, this method's emission peaks were 0.15 to 0.9 eV too low.", "With the Fermi level at the valence-band top, the formation energy is 7.01 eV at a charge of −2. By these runs that charge is never stable, and in a larger cell the defect may not keep it.", "The supercell's shape and volume were held, and the strain around this Tb reaches its images, so the formation energies may be too high or too low.", "The level (+2/+1) lies inside r²SCAN's own valence band, and would leave the gap if it moved with that edge to HSE06's. Each charge's spin was chosen at a k-point that splits degenerate levels, and in PBEsol unless another came close there, so a higher one may be the true one. Only the nearest neighbours are listed, so longer bonds may be left out."]}, "run_times": {"this_property": ["Our DFT code, r²SCAN single point (8 atoms, 54 k-points): 7 s on 4 vCPUs (AMD EPYC).", "Our DFT code, HSE06 single point with band energies (8 atoms, 5×5×5 k-mesh, bands at 4 k-points): 63 s on 16 vCPUs (AMD EPYC).", "Our DFT code, r²SCAN single point with band energies (8 atoms, 108 k-points, bands at 4 k-points): 13 s on 4 vCPUs (Intel Xeon).", "Our DFT code, r²SCAN DFPT Γ-point phonons, permittivity and Born charges with their ground state (8 atoms, 128 k-points, further k-points of its own for the field's response): 59 s on 4 vCPUs (AMD EPYC 9R45).", "pydefect, finite-size charge corrections, 20 runs: 2 to 3 s each on 4 vCPUs, summing to 48 s.", "Its runs, timed or not, include those on the perfect crystal, and any on an element, but not those behind its hull of competing phases."]}}